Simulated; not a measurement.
{"material": "amorphous SiO₂/largely crystalline HfO₂ with an oxide layer of 50% Lu and 50% Nd", "family": "dipole layers between amorphous silica and largely crystalline hafnia", "design": {"dopant": "Lu", "codopant": "Nd", "share": 50}, "added_cations_1e14_per_cm2": {"Lu": 3.63, "Nd": 3.63}, "method": "Learned potentials made this structure. NEP89 quenched the two films, and PET-MAD relaxed them, and then, with every mass set to 25 u, melted the middle of the stack at 5000 K, held it at 3200 K for 4.5 ps, cooled it to 1400 K in 9 ps and then to 100 K, and relaxed it. r²SCAN in our DFT code at 500 eV (PAW, Γ point, dipole correction) then relaxed it for up to 12 steps, towards 0.12 eV/Å. Atoms tagged 0 stayed where the potentials put them, and those tagged 2 moved as one body. The undoped stacks' and crystalline oxides' values were calculated beforehand in our DFT code, with the same PAW files. A threshold shift is the vacuum step of a blank, which is the same stack with a layer of HfO₂, less this stack's. The learned potential is poor for open 4f shells, so it melted La in place of Nd, and only the DFT relaxation tells the two apart. There Nd is trivalent, with its 4f electrons held in the core, so their levels are left out of the gap.", "check_against_measurements": "This method missed its check: for six elements, differences between mean shifts were 0.32 V off, where 0.25 was allowed and predicting no change gives 0.44. That supports a large change's direction, and not its size. The other quantities are unchecked. No measured shift was compared for Lu. No measured shift was compared for Nd.", "limits": "There is no silicon channel, gate metal or fixed charge, and the layer was put at the interface by hand. The potentials have no explicit long-range electrostatics. PET-MAD's energies favour large dipoles more than r²SCAN's do, so it probably exaggerates differences between layers. The slab's free faces can set its gap. The melt's height is fixed by an assumed volume for each oxide, which the added thickness mostly repeats.", "note": "This is one small glass. Its step scatters from glass to glass by 0.6 to 1.2 V, depending on the layer, so only the mean of many is a prediction. A state's shares are as our DFT code divides it among the atoms, and another division would give other shares.", "caution": "Some of these results are doubtful; see the notes after them.", "zero_of_the_shifts": "The blank only adds HfO₂ to HfO₂, which should shift nothing, yet its vacuum step lies 0.26 ± 0.05 V from that of the stack with no layer, for an unknown cause. So the zero of these shifts is unsure by about that much, and those from the blank were mostly more negative than the measured ones.", "threshold_shift_of_all_cells_V": {"mean": -0.295, "standard_error": 0.064, "cells": 128, "mean_from_the_stack_with_no_layer": -0.03}, "r2SCAN": {"vacuum_step_hafnia_less_silica_eV": -1.949, "slab_gap_eV": 3.671, "highest_filled_state_shares": {"Si": 0.02, "O": 0.94, "Hf": 0.0, "Nd": 0.02, "Lu": 0.01}, "lowest_empty_state_shares": {"Si": 0.0, "O": 0.4, "Hf": 0.6, "Nd": 0.0, "Lu": 0.0}, "threshold_shift_V": 0.544, "largest_force_left_eV_per_angstrom": 1.324, "dopants": {"Lu": {"effective_coordination_number": 4.55, "oxygen_bond_angstrom": 2.151, "share_of_its_oxygens_on_Si": 0.6, "share_of_its_oxygens_on_Hf": 0.33}, "Nd": {"effective_coordination_number": 4.96, "oxygen_bond_angstrom": 2.381, "share_of_its_oxygens_on_Si": 0.68, "share_of_its_oxygens_on_Hf": 0.32}}, "Si_O_Si_bridges": 38, "oxygens_on_one_Si": 20, "O_O_bonds": 0}, "structure_from_the_learned_potentials": {"cell_angstrom": [10.5, 10.5, 29.0], "elements": "Si O Si O O Si Si O Si O O O O Si O Si O O O O Si O Si O O Si Si Si O O O O Si O O Si O O O Si O O O Si O Si O O O O O O O Si Si O O O O O O O Si Si Si O Si O O Si O O O Hf O O O Hf Hf O Hf O O O O O O O O O O Hf O O O Hf O O O Hf O O O O O Hf O O O Hf O Hf O Hf Hf O Hf O O O O O Hf Hf O Hf Hf O O O Hf O Hf Hf O O Hf O O O Hf O Hf Hf Nd O O O Lu O Nd Nd O Lu Lu Nd O O O O O O O Lu", "tags": "00001100011011111111101000011110101011010100110101001100111000000000110012211121221212212221111111212211222122122122121112221111221221122122211111111111111111111111", "positions_angstrom": [[4.75, 7.036, 8.531], [2.42, 5.132, 5.785], [0.911, 1.338, 6.05], [9.968, 1.146, 5.281], [7.89, 9.061, 10.141], [7.251, 5.596, 9.184], [4.015, 5.354, 6.162], [6.361, 6.863, 8.741], [9.177, 10.267, 5.714], [10.005, 7.828, 9.346], [3.877, 9.804, 18.91], [8.077, 5.046, 7.883], [1.318, 9.503, 18.203], [4.378, 9.593, 12.994], [6.309, 4.441, 9.831], [2.663, 6.048, 16.075], [3.508, 4.568, 9.975], [4.476, 7.41, 19.19], [4.413, 0.844, 9.036], [1.986, 8.839, 9.511], [2.002, 4.719, 9.328], [4.184, 5.686, 7.771], [3.032, 8.334, 10.692], [8.884, 2.545, 7.995], [4.571, 6.675, 5.374], [6.017, 2.934, 6.137], [1.333, 4.062, 6.378], [8.464, 8.749, 17.624], [2.352, 7.53, 11.852], [9.454, 7.981, 11.918], [5.598, 0.194, 12.971], [9.097, 10.41, 7.354], [7.126, 0.601, 13.312], [2.568, 8.235, 5.393], [3.823, 9.625, 11.363], [8.727, 3.839, 7.022], [0.098, 7.856, 15.033], [7.022, 1.057, 9.638], [7.56, 3.459, 5.933], [8.868, 7.777, 10.471], [10.188, 4.301, 6.385], [9.897, 3.882, 12.6], [1.618, 2.688, 5.544], [0.97, 7.788, 8.746], [1.578, 6.268, 8.999], [8.119, 0.15, 10.39], [4.386, 8.223, 7.47], [8.067, 0.467, 11.968], [6.209, 0.022, 7.389], [9.576, 0.673, 9.779], [0.701, 8.116, 7.212], [10.209, 9.089, 5.193], [1.087, 3.919, 10.432], [4.945, 4.183, 10.754], [6.171, 10.5, 5.759], [0.667, 1.459, 7.649], [8.185, 6.269, 10.351], [4.762, 2.651, 11.158], [4.15, 7.39, 9.963], [5.818, 1.536, 5.298], [7.659, 10.104, 5.184], [1.819, 3.884, 7.9], [4.148, 8.184, 5.848], [5.887, 1.155, 8.499], [1.2, 8.951, 5.907], [4.926, 4.071, 5.745], [9.696, 1.158, 8.24], [5.078, 9.391, 5.258], [7.357, 2.087, 13.938], [0.954, 3.743, 12.142], [1.77, 10.483, 5.919], [5.759, 2.565, 7.708], [1.264, 7.792, 20.18], [4.271, 2.481, 23.392], [0.271, 9.485, 21.804], [6.894, 4.177, 20.062], [9.097, 2.486, 18.004], [5.746, 9.337, 19.567], [6.937, 7.731, 22.289], [1.375, 2.548, 18.221], [4.274, 5.98, 23.391], [3.128, 0.732, 23.814], [1.198, 5.47, 15.806], [5.57, 7.73, 23.762], [2.637, 7.6, 16.683], [0.273, 5.983, 21.804], [5.521, 9.484, 21.805], [6.398, 2.978, 17.627], [0.318, 4.231, 23.759], [8.047, 2.481, 22.0], [8.049, 5.982, 21.998], [2.712, 4.057, 18.709], [6.783, 7.68, 20.22], [6.937, 9.254, 17.956], [4.378, 4.421, 19.736], [5.795, 5.966, 19.62], [9.421, 4.296, 19.765], [1.885, 5.98, 18.568], [8.377, 4.232, 23.812], [0.172, 5.91, 19.643], [5.518, 2.482, 21.805], [3.129, 7.732, 23.813], [4.026, 2.613, 15.15], [9.427, 9.931, 17.018], [0.268, 2.48, 21.801], [9.523, 2.48, 23.388], [3.127, 4.232, 23.816], [6.552, 5.686, 17.79], [5.569, 4.23, 23.761], [9.526, 9.48, 23.392], [8.756, 4.272, 15.967], [9.522, 5.98, 23.389], [0.321, 0.732, 23.761], [8.21, 4.29, 17.992], [1.686, 4.232, 22.288], [2.799, 9.482, 22.002], [2.578, 0.793, 18.306], [5.522, 5.981, 21.804], [1.455, 0.75, 20.128], [3.543, 4.89, 16.999], [1.372, 4.218, 20.216], [8.38, 0.733, 23.816], [4.273, 9.482, 23.39], [6.936, 0.732, 22.29], [0.319, 0.764, 14.963], [10.462, 9.666, 19.777], [9.752, 6.083, 15.816], [4.928, 8.152, 13.484], [2.796, 2.482, 22.003], [2.8, 5.98, 22.002], [5.668, 2.614, 19.559], [5.569, 0.733, 23.763], [1.686, 0.731, 22.286], [2.659, 7.953, 18.657], [2.523, 0.493, 16.415], [8.048, 9.482, 22.008], [1.688, 7.731, 22.287], [6.324, 0.753, 20.037], [8.379, 7.729, 23.815], [0.32, 7.733, 23.76], [6.935, 4.231, 22.287], [9.686, 5.827, 17.841], [5.097, 3.744, 16.183], [10.348, 2.435, 19.647], [3.005, 1.428, 10.542], [3.116, 10.224, 13.763], [9.264, 8.232, 18.984], [6.15, 4.805, 14.951], [2.352, 1.526, 14.42], [8.306, 7.616, 16.461], [6.137, 7.025, 15.418], [7.723, 4.345, 13.113], [1.949, 4.789, 12.826], [3.5, 6.12, 12.848], [0.963, 9.529, 16.021], [8.916, 1.537, 15.831], [7.772, 10.059, 14.399], [8.256, 6.454, 14.221], [1.622, 2.254, 12.449], [9.351, 0.723, 19.939], [3.769, 6.154, 14.923], [5.217, 5.118, 12.047], [3.954, 2.278, 18.514], [9.023, 8.407, 13.823]]}, "structure_after_r2SCAN": {"cell_angstrom": [10.5, 10.5, 29.0], "elements": "Si O Si O O Si Si O Si O O O O Si O Si O O O O Si O Si O O Si Si Si O O O O Si O O Si O O O Si O O O Si O Si O O O O O O O Si Si O O O O O O O Si Si Si O Si O O Si O O O Hf O O O Hf Hf O Hf O O O O O O O O O O Hf O O O Hf O O O Hf O O O O O Hf O O O Hf O Hf O Hf Hf O Hf O O O O O Hf Hf O Hf Hf O O O Hf O Hf Hf O O Hf O O O Hf O Hf Hf Nd O O O Lu O Nd Nd O Lu Lu Nd O O O O O O O Lu", "tags": "00001100011011111111101000011110101011010100110101001100111000000000110012211121221212212221111111212211222122122122121112221111221221122122211111111111111111111111", "positions_angstrom": [[4.75, 7.036, 8.531], [2.42, 5.132, 5.785], [0.911, 1.338, 6.05], [9.968, 1.146, 5.281], [7.878, 9.036, 10.124], [7.244, 5.596, 9.168], [4.015, 5.354, 6.162], [6.361, 6.863, 8.741], [9.177, 10.267, 5.714], [10.001, 7.772, 9.355], [3.354, 10.205, 18.732], [8.077, 5.046, 7.883], [0.812, 9.937, 18.002], [4.335, 9.953, 12.976], [6.258, 4.461, 9.811], [2.162, 6.487, 15.844], [3.376, 4.605, 10.057], [3.95, 7.798, 19.002], [4.437, 0.875, 9.106], [1.96, 8.776, 9.613], [1.914, 4.758, 9.292], [4.184, 5.686, 7.771], [2.996, 8.169, 10.751], [8.884, 2.545, 7.995], [4.571, 6.675, 5.374], [6.017, 2.934, 6.137], [1.333, 4.062, 6.378], [7.936, 9.188, 17.453], [2.325, 7.189, 11.812], [9.388, 7.98, 11.946], [5.542, 0.479, 12.51], [9.097, 10.41, 7.354], [6.982, 0.939, 13.096], [2.568, 8.235, 5.393], [3.731, 9.463, 11.46], [8.727, 3.839, 7.022], [-0.501, 8.307, 14.866], [7.029, 1.056, 9.649], [7.56, 3.459, 5.933], [8.866, 7.755, 10.474], [10.188, 4.301, 6.385], [9.502, 3.919, 12.344], [1.618, 2.688, 5.544], [0.97, 7.788, 8.746], [1.612, 6.296, 8.888], [8.129, 0.127, 10.359], [4.386, 8.223, 7.47], [8.087, 0.375, 11.979], [6.209, 0.022, 7.389], [9.574, 0.652, 9.772], [0.701, 8.116, 7.212], [10.209, 9.089, 5.193], [0.85, 4.197, 10.37], [4.883, 4.282, 10.709], [6.171, 10.5, 5.759], [0.667, 1.459, 7.649], [8.138, 6.257, 10.38], [4.736, 2.83, 11.302], [4.165, 7.361, 9.961], [5.818, 1.536, 5.298], [7.659, 10.104, 5.184], [1.819, 3.884, 7.9], [4.148, 8.184, 5.848], [5.887, 1.155, 8.499], [1.2, 8.951, 5.907], [4.926, 4.071, 5.745], [9.696, 1.158, 8.24], [5.078, 9.391, 5.258], [7.153, 2.474, 13.573], [0.533, 3.603, 11.931], [1.77, 10.483, 5.919], [5.759, 2.565, 7.708], [0.76, 8.2, 19.985], [3.744, 2.871, 23.197], [-0.256, 9.875, 21.609], [6.381, 4.57, 19.878], [8.684, 2.883, 17.785], [5.212, 9.725, 19.384], [6.41, 8.121, 22.095], [0.922, 2.939, 17.982], [3.746, 6.37, 23.196], [2.601, 1.122, 23.619], [0.68, 5.917, 15.61], [5.043, 8.12, 23.567], [2.112, 8.015, 16.49], [-0.254, 6.373, 21.609], [4.994, 9.874, 21.611], [5.995, 3.301, 17.482], [-0.209, 4.621, 23.564], [7.52, 2.871, 21.806], [7.522, 6.371, 21.804], [2.212, 4.47, 18.488], [6.253, 8.057, 20.029], [6.408, 9.668, 17.797], [3.863, 4.789, 19.546], [5.257, 6.349, 19.422], [8.935, 4.666, 19.586], [1.377, 6.38, 18.384], [7.85, 4.621, 23.617], [-0.331, 6.305, 19.448], [4.991, 2.872, 21.61], [2.602, 8.122, 23.618], [3.542, 3.01, 15.041], [8.892, 10.377, 16.852], [-0.259, 2.87, 21.606], [8.996, 2.87, 23.194], [2.6, 4.622, 23.622], [6.001, 6.007, 17.591], [5.042, 4.62, 23.566], [8.998, 9.87, 23.197], [8.24, 4.674, 15.78], [8.995, 6.37, 23.194], [-0.206, 1.122, 23.566], [7.743, 4.639, 17.82], [1.159, 4.621, 22.093], [2.272, 9.872, 21.807], [2.117, 1.192, 18.02], [4.994, 6.371, 21.609], [0.974, 1.165, 19.914], [3.042, 5.337, 16.785], [0.885, 4.589, 20.01], [7.852, 1.123, 23.621], [3.746, 9.872, 23.196], [6.409, 1.121, 22.096], [-0.106, 1.256, 14.826], [9.965, 10.08, 19.581], [9.242, 6.506, 15.656], [4.952, 8.807, 13.887], [2.269, 2.872, 21.808], [2.273, 6.37, 21.807], [5.166, 2.994, 19.365], [5.042, 1.123, 23.568], [1.158, 1.121, 22.092], [2.144, 8.372, 18.447], [2.11, 0.792, 16.135], [7.521, 9.872, 21.813], [1.161, 8.121, 22.093], [5.791, 1.137, 19.869], [7.852, 8.118, 23.621], [-0.207, 8.123, 23.565], [6.408, 4.621, 22.093], [9.17, 6.226, 17.676], [4.62, 4.087, 16.113], [9.901, 2.823, 19.444], [3.183, 1.312, 10.852], [3.113, 10.953, 13.344], [8.747, 8.665, 18.802], [5.582, 5.05, 14.76], [1.905, 1.972, 14.176], [7.784, 8.008, 16.342], [5.717, 7.257, 15.353], [7.412, 4.704, 12.946], [1.611, 4.237, 13.075], [3.132, 5.609, 12.808], [0.382, 9.954, 15.852], [8.454, 1.946, 15.622], [7.429, 10.575, 14.402], [7.746, 6.815, 14.075], [1.127, 2.039, 11.954], [8.868, 1.142, 19.764], [3.245, 6.607, 14.667], [5.135, 5.298, 11.953], [3.503, 2.696, 18.219], [8.476, 8.795, 13.564]]}, "notes_on_the_results": {"known_limit": "Where our DFT code holds a lanthanide's 4f shell in the core, it uses pslibrary's PAW files with an added f projector. That projector was set by agreement with VASP, so a repeat in VASP isn't wholly independent. "}, "run_times": ["melt and quench of 2 cells with the learned potential PET-MAD, 64 runs (164 atoms): 2,451 to 6,297 s each on 4 vCPUs (AMD EPYC, Intel Xeon).", "r²SCAN relaxation in our DFT code, 128 runs (164 atoms): 128 to 1,250 s each on 16 vCPUs (AMD EPYC, Intel Xeon).", "HSE06 single point in our DFT code, 4 runs (164 atoms): 422 to 1,020 s each on 16 vCPUs (AMD EPYC, Intel Xeon)."]}